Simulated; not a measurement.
{"formula": "LiNpCl6", "space_group": "C2/m", "property": "effective masses", "method": {"name": "r²SCAN+rVV10 without spin–orbit coupling or phonons, as the bare bands' conductivity masses, averaged over each edge's carriers at 300 K", "program": "The DFT code and BoltzTraP2 26.3.1"}, "notes": ["A carrier's mass is the harmonic mean over directions.", "The distance to the next band is the least at one k-point, among the states within 0.1 eV of the edge.", "The masses are averaged over magnetic domains.", "The moments are held in their order, which a real crystal may have lost at 300 K. Another order, even of nearly the same energy, can halve or double a heavy mass.", "Values are capped at 50 mₑ. A heavier mass is only rough, and the interpolation's noise can make it far too light.", "In reality an actinide's 5f bands are much changed by spin–orbit coupling and by correlation, which are left out, so the figures for any edge that is made of them are only a rough guide.", "The remaining notes are on the crystal's structure and ground state.", "A partly filled 5f shell has several states in r²SCAN, and a calculation can end in one that is up to 0.1 eV per atom above the lowest, with another gap and another ranking of the magnetic orders.", "The ground state's moments on neptunium are the spins alone, without the orbital moments that spin–orbit coupling brings. The real moments on neptunium, and their order, may be quite different, or they may vanish.", "r²SCAN puts the filled 5f levels of neptunium too high and the empty ones too low, so the real gap may be much wider than r²SCAN's, as it was by 1.5 to 2 eV in our tests of three dioxides.", "With spin–orbit coupling a gap in r²SCAN+rVV10 is usually too narrow, so it needn't be nearer the real one than the gap without.", "r²SCAN+rVV10 can choose the wrong magnetic order, or give one to a crystal that really has none."], "caution": "Some of these results are doubtful; see the notes after them.", "values": {"electron_mass_mₑ": 16, "electron_masses_by_direction_mₑ": {"at 3° from c": 6.2, "along b": 46, "at 3° from the normal to the bc plane": "over 50"}, "electron_mass_within_layers_mₑ": 12, "electron_density_of_states_mass_mₑ": 12, "effective_density_of_conduction_states_at_300_K_per_cm3": 1e+21, "distance_to_the_next_conduction_band_of_its_spin_eV": 0.0, "hole_mass_mₑ": 8.0, "hole_masses_by_direction_mₑ": {"along c": 3.0, "along b": 30, "normal to the bc plane": "over 50"}, "hole_mass_within_layers_mₑ": 5.9, "hole_density_of_states_mass_mₑ": 7.7, "effective_density_of_valence_states_at_300_K_per_cm3": 5.4e+20, "distance_to_the_next_valence_band_of_its_spin_eV": 0.31}, "structure": {"cell": {"a": 6.37, "b": 10.867, "c": 6.299, "beta": 109.03}, "sites": [["Li", "2a", 0, 0, 0], ["Np", "2d", 0, 0.5, 0.5], ["Cl", "4i", 0.2554, 0, 0.7403], ["Cl", "8j", 0.2509, 0.3412, 0.752]], "relaxed_in": "r²SCAN+rVV10", "starting_structure": "a calculated one from the Alexandria database"}, "ground_state": {"method": "r²SCAN+rVV10", "program": "dft", "energy_above_hull_meV_per_atom": 22, "magnetic_order": "antiferromagnetic"}, "notes_on_the_results": {"notes": ["Electrons: 6.21 mₑ at 3° from c, 45.7 along b and 110 at 3° from the normal to the bc plane, with a harmonic mean of 15.6. Within the layers the mass runs from 6.21 mₑ at 3° from c to 110 at 3° from the normal to the bc plane, with a harmonic mean of 11.7, or 11.0 with the heavier counted as 50. Their density-of-states mass, with all bands and valleys, is 12.0 mₑ. At the edge's own wavevector, the next band of its spin lies 0.05 eV higher. Among the states within 0.1 eV of the edge, that vertical distance falls to zero.", "Holes: 3.04 mₑ along c, 29.7 along b and 83 normal to the bc plane, with a harmonic mean of 8.01. Within the layers the mass runs from 3.04 mₑ along c to 83 normal to the bc plane, with a harmonic mean of 5.87, or 5.73 with the heavier counted as 50. Their density-of-states mass, with all bands and valleys, is 7.72 mₑ. At the edge's own wavevector, the next band of its spin lies 0.45 eV lower. Among the states within 0.1 eV of the edge, that vertical distance falls to about 0.31 eV.", "The gap of these bands, 1.00 eV, is well under HSE06's, 2.48, so their edges may be other states than the real ones, or have other shapes.", "The magnetic cell is twice as large as the crystal's primitive cell. That folds the bands, so the next band can be the same one, brought from another wavevector."], "on_the_method": {"known_error": "We have no test on magnets or on bands as narrow as its electrons' and holes', whose masses depend strongly on the functional, and whose real carriers often hop as small polarons."}}, "run_times": {"this_property": ["r²SCAN+rVV10 single point with band energies, 4 runs (16 atoms, 108 k-points, spin-polarised): from 1.9 min (bands at 71 k-points) to 3.5 min (bands at 320 k-points) on 16 vCPUs (Intel Xeon), summing to 10 min.", "BoltzTraP2, band interpolation and Boltzmann transport (16 atoms, 12 bands, 289 irreducible k-points): 4 s on 4 vCPUs (AMD EPYC).", "Together these used 2.7 vCPU-hours."]}}